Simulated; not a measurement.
{"formula": "Y2Ru2In", "space_group": "Immm", "property": "optical response and colour of a metal", "method": {"name": "r²SCAN", "program": "dft", "known_error": "In our tests on 21 metals, its reflectance near 633 nm missed the measured one by 4 percentage points in the median, but by 19 to 28 in copper, TiN and AuAl₂, and in an earlier test by 38 in VN."}, "notes": ["The spectrum is that of independent particles, without local fields or spin–orbit coupling. The free electrons' damping isn't calculated, but taken as 0.1 eV. The transitions between bands are smeared by 0.1 eV, and their lifetimes, which would smooth peaks and dips, are left out.", "A reflectance is a flat surface's at normal incidence, and the colour is that of its mirror reflection in daylight. They and ε are means over polarisations. The film is free-standing and has that mean ε, and the sunlight is AM1.5G. The sphere is far smaller than the wavelength, and a value for a range is a mean over photon energy.", "The lowest plasmon is taken as the first energy at which ε₁ rises through zero with an ε₂ under 2, or under 5 if that zero is sharp. The strongest peak of energy loss can lie far higher. Over 8 eV ε₁ often grazes zero, so the plasmon can be many eV wide, and another zero could have counted. Its energy hasn't been tested against measurement."], "structure": {"cell": {"a": 4.43, "b": 5.788, "c": 8.357}, "sites": [["Y", "4i", 0, 0, 0.2919], ["Ru", "4g", 0, 0.2909, 0], ["In", "2b", 0, 0.5, 0.5]], "relaxed_in": "r²SCAN", "starting_structure": "a calculated one from the Open Quantum Materials Database"}, "values": {"unscreened_plasma_energy_of_free_electrons_eV": 3.76, "least_unscreened_plasma_energy_over_polarisations_eV": 3.02, "polarisation_of_plasmon_and_onset": "along b", "lowest_plasmon_eV": 13.0, "interband_onset_eV": null, "reflectance_percent": {"450 nm": 52, "550 nm": 53, "633 nm": 52, "650 nm": 52}, "permittivity_at_633_nm": {"ε1": 2.3, "ε2": 19}, "interband_ε2": {"0.5 eV": 45, "0.75 eV": 26, "1 eV": 23, "1.25 eV": 38, "1.5 eV": 28, "2 eV": 19, "3 eV": 14, "5 eV": 6.1}, "colour_CIELAB": {"L*": 78, "a*": 0, "b*": 1, "C*": 1}, "sunlight_absorbed_by_an_opaque_piece_percent": 43, "daylight_through_a_10_nm_film_percent": 24, "width_of_hyperbolic_range_eV": 0.0, "absorption_of_a_small_sphere_in_water_um2_per_um3": {"400 to 700 nm": 15, "700 to 1350 nm": 4.9}, "mean_interband_ε2_from_800_to_2500_nm": 31}, "ground_state": {"method": "r²SCAN", "program": "dft", "energy_above_hull_meV_per_atom": 25, "magnetic_order": "none"}, "notes_on_the_results": {"notes": ["The free electrons' plasma energy is 3.76 eV (3.8 along a, 4.3 along b and 3.0 along c). The plasmon is given for light polarised along b, where the crystal conducts best. That polarisation's ε₁ first rises through zero at 0.97 eV, but with an ε₂ of 27 that is too damped to count as a plasmon. The lowest zero that is sharp, or has little loss, is the plasmon at 13.00 eV.", "Up to 8 eV, the mean ε₂ of the transitions between bands has a local peak of 38 at 1.3 eV. For light polarised along b, the ε₂ of the transitions between bands is already over 1 at 0.3 eV, the lowest energy that is looked at, so no onset is given. A clear window, in which it stays under 1 just above the plasmon, is looked for only where the plasmon lies under 5 eV.", "At 633 nm, by axis, ε is −2.4 + 18i along a, −0.95 + 19i along b and 10 + 20i along c. Depending on the polarisation, it reflects 55% along a, 54% along b and 49% along c, a contrast of 6 points.", "The absorption of a small sphere of it in water has no strong, clear peak between 0.5 and 5 eV, but rises to 83 μm² per μm³ by 5 eV. The sphere's plasmon needs ε₁ near −3.5 and a small ε₂.", "From 1.25 eV to 2.67 eV, ε₁ is negative for one polarisation and positive for another, and that is the widest of several such stretches. But to count as hyperbolic it has to be larger in size than ε₂ in both, and no such range is 0.05 eV wide. Within that stretch it comes nearest at 1.72 eV, where ε is −7.2 + 20i along a, −5.2 + 21i along b and 5.6 + 16i along c."]}, "run_times": {"this_property": ["r²SCAN single point with independent-particle optics (5 atoms, 576 k-points, 288-point k-mesh for the optics, 85 bands, k·p interpolation between the k-points): 60 s on 4 vCPUs (AMD EPYC)."]}}